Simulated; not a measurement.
{"formula": "Ag2Te", "space_group": "P-3m1", "property": "refractive index and optical absorption", "method": {"name": "r²SCAN+rVV10 by independent particles, moved to HSE06's gap, without excitons, local fields, phonons or spin–orbit coupling", "program": "dft"}, "notes": ["The remaining notes are on the crystal's structure and ground state.", "r²SCAN+rVV10 puts Cu's and Ag's filled d levels too high, so such a compound's gap is typically 0.6 to 1.1 eV too narrow, and can close.", "With spin–orbit coupling a gap in r²SCAN+rVV10 is usually too narrow, so it needn't be nearer the real one than the gap without."], "caution": "Some of these results are doubtful; see the notes after them.", "structure": {"cell": {"a": 4.694, "c": 7.403}, "sites": [["Ag", "2c", 0, 0, 0.2078], ["Ag", "2d", "1/3", "2/3", 0.0799], ["Te", "2d", "1/3", "2/3", 0.6963]], "relaxed_in": "r²SCAN+rVV10", "starting_structure": "a calculated one from the Alexandria database"}, "values": {"refractive_index_at_589_nm": null, "onset_of_direct_absorption_at_1_per_μm_eV": null}, "ground_state": {"method": "r²SCAN+rVV10", "program": "dft", "energy_above_hull_meV_per_atom": 15, "magnetic_order": "none"}, "notes_on_the_results": {"notes": ["The unshifted direct gap is under 0.15 eV. The dipoles grow as one over that gap, and a shift doesn't shrink them, so the absorption near the edge can be far too high. So none of the figures in these notes is given as a value.", "Optical spectrum by independent particles, in the DFT code with r²SCAN+rVV10, without excitons, local fields, phonons or spin–orbit coupling. Every transition is moved up by 0.38 eV, which makes the least direct gap 0.49 eV, as in HSE06. That is also its band gap.", "The transition across r²SCAN+rVV10's least direct gap, at Γ, is allowed: its Kane energy 2|p|²/m is 4.15 eV, as a mean over polarisations (6.2 across c and 0.00 along c). That is summed over the 2 transitions within about 0.03 eV of the lowest.", "Averaged over polarisations, absorption reaches 1 per μm (10⁴ cm⁻¹) at 0.49 eV, which is at the band gap of 0.49 eV, and 10 per μm at 2.16 eV. At 589 nm (2.10 eV) it is 9.4 per μm.", "Some polarisation reaches 1 per μm at 0.49 eV, and at 1.09 eV all of them do, a spread of 0.60 eV. By axis, it is first reached at 0.49 eV across c and 1.09 eV along c.", "Up to 7 eV, the mean ε₂, smoothed by 0.1 eV, has peaks of 4.3 at 1.3 eV, 17 at 2.9 eV and 14 at 3.9 eV.", "With the ions held, the mean permittivity is 14.29 in the static limit, for a long-wave index of 3.78 and a birefringence of 0.669. At 589 nm the mean refractive index is 4.04 (4.11 across c and 3.89 along c), with a birefringence of 0.219. That photon's energy lies above the direct gap, so the index there is the real part of a complex one, and can change fast with the wavelength. The mean index rises by 0.4884 from 656 to 486 nm, for an Abbe number of 6.2, which doesn't count, since the crystal absorbs at or near those wavelengths.", "Sunlight (AM1.5G) offers 66.8 mA/cm² above the band gap of 0.49 eV, of which a film 500 nm thick on a mirror, with no reflection at its front, absorbs 66.2. With only the radiative loss of a perfect absorber with that gap, the film's efficiency would be 14.0%.", "The shift exceeds the gap that it corrects, so the strength of the absorption near the edge is uncertain. Local fields would lower the index and the absorption most for light polarised perpendicular to its layers. If p, d or f levels of Te form a band edge, spin–orbit coupling mixes them, which can shrink the spread between polarisations.", "The remaining notes are on the crystal's structure and ground state.", "The crystal's relaxation began in space group C2/m with 6 atoms in the primitive cell, and ended within 0.03 Å of the higher symmetry of space group P-3m1.", "The crystal lies 15 meV per atom above another structure of this formula, a measured one (COD 2001429) in space group P2_1/c."], "on_the_method": {"known_error": "Our tests don't cover a spectrum that fails its checks."}}, "run_times": {"this_property": ["HSE06 single point with band energies, 2 runs (6 atoms, 108 k-points): 19 s (bands at 3 k-points) and 28 s (bands at 6 k-points) on 16 vCPUs (AMD EPYC).", "HSE06 single point (6 atoms, 108 k-points): 14 s on 16 vCPUs (AMD EPYC).", "r²SCAN+rVV10 single point with independent-particle optics (6 atoms, 256 k-points, 81 bands, k·p interpolation between the k-points): 52 s on 4 vCPUs (AMD EPYC).", "r²SCAN+rVV10 single point with independent-particle optics (6 atoms, 256 k-points, 1 k-point for the optics, 9 empty bands): 23 s on 4 vCPUs (AMD EPYC).", "Together these used 21 vCPU-minutes."]}}